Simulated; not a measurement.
{"formula": "Ni14GeSb", "space_group": "P4/mmm", "property": "Bader charges", "method": {"name": "r²SCAN, with Bader's analysis of the density", "program": "our DFT code", "known_error": "In our tests on over 100 crystals, our DFT code's and VASP's mean charges of an element differed by 0.01 e in the median, and by about 0.3 e at most, in perchlorates, where our DFT code's match a calculation with all the electrons."}, "notes": ["Sites are numbered by element in the order of the structure's list, and are given only where an element's atoms differ by 0.05 e or more.", "A Bader charge is not an oxidation state: in a salt it's usually smaller, and in an alloy it also counts how the atoms share the space.", "Our own script averages the atoms' charges, and gives any maximum of the density on a bond between two like atoms of a non-metal or metalloid to those atoms.", "Electrons between the atoms, as in an electride, count as an atom's unless the density has a maximum there.", "The values leave out spin–orbit coupling.", "The remaining notes are on the crystal's structure and ground state.", "r²SCAN can give a metal moments that are too large, or that the real one lacks, and can choose the wrong order."], "caution": "The crystal's structure or ground state is in some doubt; see the notes after the results.", "structure": {"cell": {"a": 5.045, "c": 7.053}, "sites": [["Ni", "1a", 0, 0, 0], ["Ni", "1c", 0.5, 0.5, 0], ["Ni", "2e", 0, 0.5, 0.5], ["Ni", "2f", 0, 0.5, 0], ["Ni", "8r", 0.2459, 0.2459, 0.2387], ["Ge", "1b", 0, 0, 0.5], ["Sb", "1d", 0.5, 0.5, 0.5]], "relaxed_in": "r²SCAN", "starting_structure": "a calculated one from the Alexandria database"}, "values": {"mean_charges_e": {"Ni": -0.04, "Ge": 0.14, "Sb": 0.35}, "charges_of_unlike_sites_e": {"Ni1": 0.04, "Ni2": 0.05, "Ni3": -0.12, "Ni4": 0.02, "Ni5": -0.05}, "mean_basin_volumes_Å3": {"Ni": 10.8, "Ge": 13.0, "Sb": 15.4}}, "ground_state": {"method": "r²SCAN", "program": "our DFT code", "energy_above_hull_meV_per_atom": 53, "magnetic_order": "antiferromagnetic", "kind_of_order_is_decided_in_this_method": false}, "notes_on_the_results": {"notes": ["The remaining notes are on the crystal's structure and ground state.", "The magnetic order is undecided, since the lowest states are too close to rank with confidence."]}, "run_times": {"this_property": ["Our DFT code, r²SCAN single point with Bader charges (32 atoms, 588 k-points, spin-polarised): 3.7 min on 16 vCPUs (Intel Xeon)."]}}